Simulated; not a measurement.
{"formula": "Cu2MnAlTe4", "space_group": "I-42m", "property": "relaxed structure and formation energy", "method": {"name": "r²SCAN+rVV10", "program": "dft", "known_error": "On compounds with a large volume per atom in our tests, it missed measured formation enthalpies by 0.06 eV per atom and volumes by 1.7% on average. Its competing phases and elements may have used any of our builds. Put on one zero, their energies agreed within 0.13 meV per atom in nine of ten, but about one magnetic run in fifty ended in another state."}, "notes": ["A learned potential took the relaxation's first steps, and DFT finished it. No distortion of lower symmetry was looked for, except any that an order of spins or orbitals brings, so the crystal may be unstable against one.", "The values with spin–orbit coupling rest on a further run, with no atom moved and the spins started along c. All the others leave it out.", "The hull is built from a list of measured and predicted phases of these elements, in the same method. Most of those were relaxed by a learned potential and then loosely by DFT, which in a few left the potential's cell as it was.", "In our tests the cohesive energies of 22 transition metals missed by 0.4 eV per atom on average, and a compound carries its elements' errors in proportion.", "The states at the Fermi level are averaged over about 0.1 eV.", "Our list of phases has no other structure of this formula, so none was compared.", "r²SCAN+rVV10 can give a metal moments that are too large, or that the real one lacks, and can choose the wrong order."], "values": {"formation_energy_eV_per_atom": -0.334, "energy_above_hull_meV_per_atom": 30, "cohesive_energy_eV_per_atom": 3.52, "band_gap_eV": 0.0, "states_at_fermi_level_per_eV_per_atom": 0.36, "unenhanced_sommerfeld_coefficient_mJ_per_K2_per_mol_of_atoms": 0.85, "density_g_per_cm3": 5.49, "volume_Å3_per_atom": 27.21, "magnetic_order": "ferromagnetic", "kind_of_order_is_decided_in_this_method": true, "net_moment_μB_per_formula_unit": 4.0, "formation_energy_with_spin_orbit_eV_per_atom": -0.327, "band_gap_with_spin_orbit_eV": 0.0, "states_at_fermi_level_with_spin_orbit_per_eV_per_atom": 0.37, "dimensions_of_bonding": 3, "is_polar": false, "nearest_neighbours_Å": {"Cu–Te": 2.56, "Al–Te": 2.63, "Mn–Te": 2.68}, "neighbours": {"Cu": "4 Te at 2.56 Å [CuTe₄ tetrahedron]", "Mn": "4 Te at 2.68 Å [MnTe₄ tetrahedron]", "Al": "4 Te at 2.63 Å [AlTe₄ tetrahedron]", "Te": "2 Cu at 2.56 Å, 1 Al at 2.63 Å and 1 Mn at 2.68 Å"}, "lowest_mixture_of_other_formulas": [{"formula": "CuAlTe2", "space_group": "I-42d", "share_of_atoms": 0.5, "formation_energy_eV_per_atom": -0.398, "structure_is_from": "the Materials Project"}, {"formula": "CuMn2Te4", "space_group": "Fd-3m", "share_of_atoms": 0.263, "formation_energy_eV_per_atom": -0.376, "structure_is_by_analogy": true}, {"formula": "Cu7Te4", "space_group": "P-3m1", "share_of_atoms": 0.138, "formation_energy_eV_per_atom": -0.071, "structure_is_from": "OQMD"}, {"formula": "MnTe", "space_group": "P4/nmm", "share_of_atoms": 0.1, "formation_energy_eV_per_atom": -0.568, "structure_is_from": "our own calculations"}], "energy_above_that_mixture_meV_per_atom": 30}, "structure": {"cell": {"a": 6.026, "c": 11.99}, "sites": [["Cu", "4d", 0, 0.5, 0.25], ["Mn", "2a", 0, 0, 0], ["Al", "2b", 0, 0, 0.5], ["Te", "8i", 0.2464, 0.2464, 0.3682]], "relaxed_in": "r²SCAN+rVV10", "before_relaxation": {"source": "a calculated one from the Alexandria database", "space_group": "I-42m", "cell": {"a": 6.082, "c": 12.083}, "sites": [["Cu", "4d", 0, 0.5, 0.25], ["Mn", "2a", 0, 0, 0], ["Al", "2b", 0, 0, 0.5], ["Te", "8i", 0.249, 0.249, 0.3695]]}}, "notes_on_the_results": {"notes": ["Through its 4 Te, Cu shares corners with 4 Cu (Cu–Te–Cu 113°), 4 Mn and 4 Al. Through its 4 Te, Mn shares corners with 8 Cu and 4 Al. Through its 4 Te, Al shares corners with 8 Cu and 4 Mn.", "The formation energy is relative to fcc Cu, antiferromagnetic δ-Mn (lower in r²SCAN+rVV10 than its usual form), fcc Al and trigonal Te.", "The MnTe in the mixture lies 12 meV per atom below its usual form, which is in space group P6_3/mmc (COD 1537607)."]}, "run_times": {"relaxation_and_ground_state": ["The learned potential PET-OMat, first guess at the structure, which DFT may not use (8 atoms): 9 s on 4 vCPUs (AMD EPYC).", "r²SCAN+rVV10 single point, 6 runs (8 atoms, spin-polarised): from 18 s (5×5×5 k-mesh, light settings) to 28 s (256 k-points, light settings) on 4 vCPUs (AMD EPYC), summing to 2.3 min.", "r²SCAN+rVV10 single point, 8 runs (spin-polarised): from 14 s (8 atoms, 392 k-points) to 1.9 min (32 atoms, 120 k-points) on 16 vCPUs (AMD EPYC), summing to 6.1 min.", "r²SCAN+rVV10 relaxation, 5 runs (spin-polarised): from 16 s (8 atoms, 200 k-points, 5 steps) to 1.9 min (32 atoms, 48 k-points, 4 steps) on 16 vCPUs (AMD EPYC), summing to 4.6 min.", "r²SCAN+rVV10 single point with band energies, 2 runs (8 atoms, 400 k-points, spin-polarised): 18 s (bands at 12 k-points) and 40 s (bands at 112 k-points) on 16 vCPUs (AMD EPYC).", "r²SCAN+rVV10 single point with density of states (8 atoms, 5×5×5 k-mesh, 10×10×10 k-mesh for the density of states, spin-polarised): 18 s on 16 vCPUs (AMD EPYC).", "r²SCAN+rVV10+SOC single point with density of states (8 atoms, 5×5×5 k-mesh, 10×10×10 k-mesh for the density of states): 2.7 min on 16 vCPUs (Intel Xeon).", "Together these used 4.1 vCPU-hours."]}}